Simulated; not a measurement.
{"formula": "Rh2Sn5", "space_group": "C2/c", "property": "orbital make-up of the electronic states", "method": {"name": "r²SCAN, with Löwdin's projections of the states", "program": "our DFT code", "known_error": "In our tests on 61 crystals, our DFT code and VASP agreed within 0.05 eV on a centre and 1 point on a share nine times in ten, but another choice of orbitals often changes a share by 10 to 60% of itself, and typically moves a centre by 0.1 eV, or by 0.3 for an early metal's d and 0.7 for a metal's p."}, "notes": ["Our DFT code projects the states on free atoms' orbitals, made orthogonal by Löwdin's method, and our own script averages over energy, so counts and shares are approximate.", "A shell's centre is the mean energy of the middle 80% of its filled states, over all its element's atoms, and its marks are the means around their 10% and 90% points. Its count includes its share of the bonds, so a formally empty shell has one too.", "Energies are from the Fermi level, and states are counted down to −12 eV, or −17 for Sn 5s and Sn 5p. A shell may have gaps between its marks, so its centre is a mean and needn't be a level. Weight in a distant band can pull a mark far out, and the centre too.", "Densities of states are of both spins, and are converged to about 5%, except beside narrow peaks and in dips. Those at the Fermi level are averaged over about 0.1 eV, so beside a steep edge they take in its tail.", "The rest of the states lies in shells that aren't named, such as most elements' outer s, or in no orbital, as between the atoms. Most metals' empty p shells aren't projected on, so their neighbours' counts and shares take in part of that weight.", "These states are calculated without spin–orbit coupling, which would split Sn 5p.", "The remaining notes are on the crystal's structure and ground state.", "r²SCAN puts grey tin, the reference for Sn, about 0.1 eV per atom too far below white tin, the metal (against the real difference in Mehl et al., arXiv:2010.07168). So a metal's formation energy can be about 0.1 eV too high for each Sn atom, as our fit to measured intermetallics also finds, with a wide scatter. That changes its energy above the hull only where elemental Sn is a competing phase."], "values": {"filled_shells": {"Rh 4d": {"electrons_per_atom": 8.5, "centre_eV": -2.69, "lower_mark_eV": -4.7, "upper_mark_eV": -1.3}, "Sn 5s": {"electrons_per_atom": 1.5, "centre_eV": -7.26, "lower_mark_eV": -10.2, "upper_mark_eV": -2.3}, "Sn 5p": {"electrons_per_atom": 2.4, "centre_eV": -3.47, "lower_mark_eV": -8.2, "upper_mark_eV": -0.7}}, "states_at_the_fermi_level_per_eV_per_atom": 0.41, "mean_states_per_eV_per_atom_in_ranges_from_the_fermi_level": {"−1.5 to 0 eV": 0.53, "−0.3 to 0 eV": 0.41, "0 to 0.3 eV": 0.37, "0 to 1.5 eV": 0.37}, "shares_at_the_fermi_level_percent": {"Sn 5p": 57, "Rh 4d": 25, "Sn 5s": 12, "the rest": 5}, "states_at_the_fermi_level_per_eV_per_atom_of_its_element": {"Rh 4d": 0.36, "Sn 5s": 0.072, "Sn 5p": 0.33}}, "structure": {"cell": {"a": 13.922, "b": 6.748, "c": 6.596, "beta": 103.31}, "sites": [["Rh", "8f", 0.1102, 0.2349, 0.0996], ["Sn", "4e", 0, 0.9445, 0.25], ["Sn", "8f", 0.0894, 0.3863, 0.464], ["Sn", "8f", 0.209, 0.1156, 0.783]], "relaxed_in": "r²SCAN", "starting_structure": "a calculated one from the Alexandria database"}, "ground_state": {"method": "r²SCAN", "program": "our DFT code", "energy_above_hull_meV_per_atom": 92, "magnetic_order": "none"}, "notes_on_the_results": {"notes": ["Within 1.5 eV of the Fermi level the density of states, per eV and atom and averaged over about 0.1 eV, is highest (0.77) at the lower end of that range. Within 1.5 eV of the Fermi level it is lowest (0.30) at +0.60 eV."]}, "run_times": {"this_property": ["Our DFT code, r²SCAN single point with density of states (14 atoms, 6×6×6 k-mesh, 1,210-point k-mesh for the density of states): 94 s on 16 vCPUs (Intel Xeon)."]}}